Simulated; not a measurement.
{"formula": "AgCrO4", "space_group": "P2_1/c", "property": "magnetic ground state among collinear orders", "method": {"name": "r²SCAN", "program": "dft", "known_error": "On insulators without a U in our tests, it told rightly whether a magnet has a net moment or is an antiferromagnet in 124 of 135, missed measured ordered moments by 0.4 μB on average, and gave an order to 9 of 22 that really have none. Its competing phases and elements may have used any of our builds. Put on one zero, their energies agreed within 0.13 meV per atom in nine of ten, but about one magnetic run in fifty ended in another state."}, "notes": ["The moments are spins alone, and a site's is that within a sphere whose radius is about 0.4 of its atom's shortest bond.", "A label such as O4 counts that element's sites, in the structure's order."], "caution": "Some of these results are doubtful; see the notes after them.", "values": {"magnetic_order": "antiferromagnetic", "kind_of_order_is_decided_in_this_method": true, "net_moment_μB_per_formula_unit": 0.0, "site_moments_μB": {"Ag": [0.34, -0.34], "O4": [0.08, -0.08]}, "list_of_orders": [{"order": "spins opposed in all of the Ag–Ag pairs at 3.44 Å, none at 4.27 Å and none at 4.36 Å", "energy_meV_per_magnetic_atom": -17.2}, {"order": "the ground state's order (spins opposed in all of the Ag–Ag pairs at 3.44 Å, all at 4.27 Å and none at 4.36 Å)", "energy_meV_per_magnetic_atom": -17.2}, {"order": "spins opposed in all of the Ag–Ag pairs at 3.44 Å, all at 4.27 Å and all at 4.36 Å", "energy_meV_per_magnetic_atom": -16.9}, {"order": "spins opposed in all of the Ag–Ag pairs at 3.44 Å, none at 4.27 Å and all at 4.36 Å", "energy_meV_per_magnetic_atom": -16.6}, {"order": "no moments", "energy_meV_per_magnetic_atom": 0}]}, "structure": {"cell": {"a": 5.336, "b": 8.566, "c": 8.67, "beta": 120.44}, "sites": [["Ag", "4e", 0.0489, 0.0029, 0.3215], ["Cr", "4e", 0.3482, 0.7048, 0.6137], ["O", "4e", 0.185, 0.6136, 0.0711], ["O", "4e", 0.165, 0.5938, 0.4404], ["O", "4e", 0.3228, 0.2252, 0.8415], ["O", "4e", 0.3497, 0.6289, 0.7883]], "relaxed_in": "r²SCAN", "starting_structure": "a calculated one from the Materials Project"}, "ground_state": {"method": "r²SCAN", "program": "dft", "energy_above_hull_meV_per_atom": 61}, "notes_on_the_results": {"notes": ["By their coarse meshes of k-points, the list's energies can be several meV off.", "The crystal's relaxation moved far from the starting structure.", "Another structure of this formula, one from the Materials Project in space group Cmcm, lies 7 meV per atom below the crystal.", "Spins are opposed in all of the Ag–Ag pairs at 3.39 Å and in all at 4.20 Å. The spins form alternating (1 0 −1) layers, 2.6 Å apart.", "This is the lowest state found from 19 collinear starts. The list's distances and energies, per Ag, are from rougher runs with fewer k-points, on the structure relaxed from parallel spins. With the two compared states relaxed and with the full k-points, this state lies 22 meV per Ag below the state without moments. In the list, the state at 0 is a metal.", "Without a U, the gap in r²SCAN of a compound with moments on an open d shell can be several times too narrow."]}}